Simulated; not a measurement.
{"formula": "AgZn8", "space_group": "C2/m", "property": "orbital make-up of the electronic states", "method": {"name": "r²SCAN, with Löwdin's projections of the states", "program": "our DFT code", "known_error": "In our tests on 61 crystals, our DFT code and VASP agreed within 0.05 eV on a centre and 1 point on a share nine times in ten, but another choice of orbitals often changes a share by 10 to 60% of itself, and typically moves a centre by 0.1 eV, or by 0.3 for an early metal's d and 0.7 for a metal's p."}, "notes": ["Our DFT code projects the states on free atoms' orbitals, made orthogonal by Löwdin's method, and our own script averages over energy, so counts and shares are approximate.", "A shell's centre is the mean energy of the middle 80% of its filled states, over all its element's atoms, and its marks are the means around their 10% and 90% points. Its count includes its share of the bonds, so a formally empty shell has one too.", "In our tests against measurement (in arXiv:1505.05245 and arXiv:2007.11150), r²SCAN put the d states of Zn and Cd 1.6 to 3.2 eV too high.", "Energies are from the Fermi level, and states are counted down to −12 eV, or −17 for Zn 3d. A shell may have gaps between its marks, so its centre is a mean and needn't be a level. Weight in a distant band can pull a mark far out, and the centre too.", "Densities of states are of both spins, and are converged to about 5%, except beside narrow peaks and in dips. Those at the Fermi level are averaged over about 0.1 eV, so beside a steep edge they take in its tail."], "caution": "Some of these results are doubtful; see the notes after them.", "values": {"filled_shells": {"Ag 4d": {"electrons_per_atom": 9.8, "centre_eV": -5.96, "lower_mark_eV": -7.5, "upper_mark_eV": -4.9}, "Zn 3d": {"electrons_per_atom": 10.0, "centre_eV": -8.17, "lower_mark_eV": -8.8, "upper_mark_eV": -7.6}}, "states_at_the_fermi_level_per_eV_per_atom": 0.21, "mean_states_per_eV_per_atom_in_ranges_from_the_fermi_level": {"−1.5 to 0 eV": 0.21, "−0.3 to 0 eV": 0.17, "0 to 0.3 eV": 0.23, "0 to 1.5 eV": 0.26}, "shares_at_the_fermi_level_percent": {"Zn 3d": 2, "Ag 4d": 2, "the rest": 95}, "states_at_the_fermi_level_per_eV_per_atom_of_its_element": {"Ag 4d": 0.04, "Zn 3d": 0.006}}, "structure": {"cell": {"a": 4.786, "b": 8.32, "c": 6.689, "beta": 103.81}, "sites": [["Ag", "2a", 0, 0, 0], ["Zn", "4g", 0, 0.3336, 0], ["Zn", "4i", 0.2258, 0, 0.6619], ["Zn", "8j", 0.2184, 0.3305, 0.6635]], "relaxed_in": "r²SCAN", "starting_structure": "a calculated one from the Alexandria database"}, "ground_state": {"method": "r²SCAN", "program": "our DFT code", "energy_above_hull_meV_per_atom": 10, "magnetic_order": "none"}, "notes_on_the_results": {"notes": ["Within 1.5 eV of the Fermi level the density of states, per eV and atom and averaged over about 0.1 eV, is highest (0.33) at +1.30 eV. Within 1.5 eV of the Fermi level it is lowest (0.17) at −0.20 eV.", "The rest of the states lies in shells that aren't named, such as most elements' outer s, or in no orbital, as between the atoms. At the Fermi level it is so large that the named shells are a poor description. Most metals' empty p shells aren't projected on, so their neighbours' counts and shares take in part of that weight.", "The remaining notes are on the crystal's structure and ground state.", "The crystal's relaxation began in space group P-1 with 9 atoms in the primitive cell, and ended within 0.03 Å of the higher symmetry of space group C2/m."]}, "run_times": {"this_property": ["Our DFT code, r²SCAN single point with density of states (9 atoms, 486 k-points, 2,560-point k-mesh for the density of states): 43 s on 16 vCPUs (AMD EPYC)."]}}